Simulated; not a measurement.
{"material": "amorphous Al₀.₅Si₀.₅O₁.₅N₀.₁₇ on 4H-SiC", "family": "amorphous insulators on GaN and silicon carbide", "design": {"channel": "4H-SiC", "host": "Al", "guest": "Si", "share": 0.5, "nitrogen": 0.1}, "what": "one periodic stack of amorphous Al₀.₅Si₀.₅O₁.₅N₀.₁₇ and 4H-SiC(0001), with two interfaces", "formula": "Al21C120H24N7O75Si141", "method": "Quenched from the melt with the learned potential PET-MAD, and partly relaxed in r²SCAN with the channel's inner planes held. The barriers use this stack's line-up, HSE06 edges for the channel, and dielectric-dependent PBE0 edges for the vibrating glass. The channel is two mirrored halves, whose backs are capped with hydrogen and face each other across a gap.", "check_against_measurements": {"summary": "Barriers for holes were compared with 18 photoemission values from three groups, mostly of simple oxides on GaN. A change of insulator within one group's values was 0.63 eV off, against 1.03 eV for predicting no change, but among the metal oxides alone it was hardly better than predicting no change. Barriers for electrons failed the same check (1.6 eV off, no better than no change), and oxynitrides, the interface's own dipole and the other properties are unchecked.", "properties": {"barrier for holes": {"bar": "missed, with an error in a change of 0.63 eV, where 0.5 was allowed and predicting no change gives 1.03", "least_change_taken_as_resolved": "0.65 eV"}}, "failed": {"barrier for electrons": "an error in a change of 1.63 eV, against a bar of 0.50 and 1.60 for predicting no change"}}, "known_limit": "Against 12 measured cases on GaN and SiC, ten of this method's conduction edges were within about 0.8 eV, as often high as low. MgO's was about 3 eV too low, and that of an oxide of Al and Ti 1.5 eV too high. So a change in the barrier for electrons between insulators was no better than predicting none.", "caveats": ["By our own rule, a cell is partly crystallised if its cations' strongest Bragg peak is over half a perfect crystal's. Glassy ones have 0.15 to 0.4 of it, and some lie between.", "The hybrid's gaps of these glasses can miss those of real films by about 2 eV either way. Silica's is 9.9 eV against a measured 8.9 (Afanas'ev and Stesmans, 2000), and MgO's barriers on GaN are 2.3 eV for holes and 0.1 for electrons, against a measured 1.2 and 2.8 (Supardan and colleagues, 2019)."], "against_photoemission": "This very pair wasn't compared. In the check's Al₂O₃ on 4H-SiC, the insulator's conduction edge over the channel's valence edge is 0.82 eV below one group's measured value, and the barrier for holes is 0.71 eV above one group's measured value. In the check's Al₂Hf₂O₇ on 4H-SiC, the insulator's conduction edge over the channel's valence edge is 0.24 eV below one group's measured value, and the barrier for holes is 1.01 eV above one group's measured value. In the check's SiO₂ on 4H-SiC, the insulator's conduction edge over the channel's valence edge is 0.13 eV above one group's measured value, and the barrier for holes is 0.88 eV above one group's measured value. Nitrogen moves the valence edge, and this design may miss by another amount.", "quench_ps": 13.8, "partly_crystallised": false, "strongest_bragg_peak_of_the_cations": 0.292, "barriers_ev": {"electrons": 1.558, "holes": 2.794}, "r2scan_gap_at_one_k_point_ev": 2.788, "largest_force_left_ev_angstrom": 0.138, "structure_from_learned_potential": {"lattice_angstrom": [[9.228, 5.328, 0.0], [-9.228, 5.328, 0.0], [0.0, 0.0, 44.855]], "sites_fractional": [["Si", 0.9951, 0.5021, 0.6094], ["Si", 0.1627, 0.8384, 0.6124], ["Si", 0.9948, 0.0003, 0.61], ["Si", 0.161, 0.3396, 0.6115], ["Si", 0.3336, 0.6724, 0.6098], ["Si", 0.3284, 0.1737, 0.6111], ["Si", 0.4994, 0.5026, 0.6115], ["Si", 0.6665, 0.8362, 0.6112], ["Si", 0.5003, 0.0047, 0.6114], ["Si", 0.666, 0.3341, 0.6109], ["Si", 0.8281, 0.6656, 0.6127], ["Si", 0.8289, 0.1665, 0.6098], ["C", 0.164, 0.6703, 0.5976], ["C", 0.3306, 0.0039, 0.5983], ["C", 0.1598, 0.1704, 0.5973], ["C", 0.3311, 0.5018, 0.5975], ["C", 0.5015, 0.8373, 0.597], ["C", 0.499, 0.3359, 0.5973], ["C", 0.6654, 0.6695, 0.5975], ["C", 0.83, 0.0001, 0.5962], ["C", 0.6649, 0.1687, 0.5962], ["C", 0.8311, 0.5034, 0.5967], ["C", 0.9955, 0.8337, 0.5973], ["C", 0.9961, 0.3362, 0.5965], ["Si", 0.166, 0.6676, 0.555], ["Si", 0.3328, 0.0008, 0.5555], ["Si", 0.1653, 0.1674, 0.555], ["Si", 0.333, 0.4999, 0.5551], ["Si", 0.5009, 0.8341, 0.5548], ["Si", 0.5, 0.3337, 0.5551], ["Si", 0.6668, 0.6674, 0.5551], ["Si", 0.8324, 0.9993, 0.5544], ["Si", 0.6661, 0.167, 0.5547], ["Si", 0.8329, 0.5009, 0.5547], ["Si", 0.999, 0.833, 0.5551], ["Si", 0.9994, 0.3338, 0.5545], ["C", 0.1667, 0.5, 0.5409], ["C", 0.3333, 0.8333, 0.5409], ["C", 0.1667, 1.0, 0.5409], ["C", 0.3333, 0.3333, 0.5409], ["C", 0.5, 0.6667, 0.5409], ["C", 0.5, 0.1667, 0.5409], ["C", 0.6667, 0.5, 0.5409], ["C", 0.8333, 0.8333, 0.5409], ["C", 0.6667, 1.0, 0.5409], ["C", 0.8333, 0.3333, 0.5409], ["C", 0.0, 0.6667, 0.5409], ["C", 0.0, 0.1667, 0.5409], ["Si", 0.1667, 0.5, 0.4987], ["Si", 0.3333, 0.8333, 0.4987], ["Si", 0.1667, 1.0, 0.4987], ["Si", 0.3333, 0.3333, 0.4987], ["Si", 0.5, 0.6667, 0.4987], ["Si", 0.5, 0.1667, 0.4987], ["Si", 0.6667, 0.5, 0.4987], ["Si", 0.8333, 0.8333, 0.4987], ["Si", 0.6667, 1.0, 0.4987], ["Si", 0.8333, 0.3333, 0.4987], ["Si", 0.0, 0.6667, 0.4987], ["Si", 0.0, 0.1667, 0.4987], ["C", 0.1667, 0.6667, 0.4846], ["C", 0.3333, 0.0, 0.4846], ["C", 0.1667, 0.1667, 0.4846], ["C", 0.3333, 0.5, 0.4846], ["C", 0.5, 0.8333, 0.4846], ["C", 0.5, 0.3333, 0.4846], ["C", 0.6667, 0.6667, 0.4846], ["C", 0.8333, 0.0, 0.4846], ["C", 0.6667, 0.1667, 0.4846], ["C", 0.8333, 0.5, 0.4846], ["C", 0.0, 0.8333, 0.4846], ["C", 0.0, 0.3333, 0.4846], ["Si", 0.1667, 0.6667, 0.4425], ["Si", 0.3333, 0.0, 0.4425], ["Si", 0.1667, 0.1667, 0.4425], ["Si", 0.3333, 0.5, 0.4425], ["Si", 0.5, 0.8333, 0.4425], ["Si", 0.5, 0.3333, 0.4425], ["Si", 0.6667, 0.6667, 0.4425], ["Si", 0.8333, 0.0, 0.4425], ["Si", 0.6667, 0.1667, 0.4425], ["Si", 0.8333, 0.5, 0.4425], ["Si", 0.0, 0.8333, 0.4425], ["Si", 0.0, 0.3333, 0.4425], ["C", 1.0, 0.5, 0.4286], ["C", 0.1667, 0.8333, 0.4286], ["C", 0.0, 0.0, 0.4286], ["C", 0.1667, 0.3333, 0.4286], ["C", 0.3333, 0.6667, 0.4286], ["C", 0.3333, 0.1667, 0.4286], ["C", 0.5, 0.5, 0.4286], ["C", 0.6667, 0.8333, 0.4286], ["C", 0.5, 1.0, 0.4286], ["C", 0.6667, 0.3333, 0.4286], ["C", 0.8333, 0.6667, 0.4286], ["C", 0.8333, 0.1667, 0.4286], ["Si", 1.0, 0.5, 0.3864], ["Si", 0.1667, 0.8333, 0.3864], ["Si", 0.0, 0.0, 0.3864], ["Si", 0.1667, 0.3333, 0.3864], ["Si", 0.3333, 0.6667, 0.3864], ["Si", 0.3333, 0.1667, 0.3864], ["Si", 0.5, 0.5, 0.3864], ["Si", 0.6667, 0.8333, 0.3864], ["Si", 0.5, 1.0, 0.3864], ["Si", 0.6667, 0.3333, 0.3864], ["Si", 0.8333, 0.6667, 0.3864], ["Si", 0.8333, 0.1667, 0.3864], ["C", 0.1667, 0.6667, 0.3724], ["C", 0.3333, 0.0, 0.3724], ["C", 0.1667, 0.1667, 0.3724], ["C", 0.3333, 0.5, 0.3724], ["C", 0.5, 0.8333, 0.3724], ["C", 0.5, 0.3333, 0.3724], ["C", 0.6667, 0.6667, 0.3724], ["C", 0.8333, 0.0, 0.3724], ["C", 0.6667, 0.1667, 0.3724], ["C", 0.8333, 0.5, 0.3724], ["C", 0.0, 0.8333, 0.3724], ["C", 0.0, 0.3333, 0.3724], ["H", 0.1667, 0.6667, 0.3485], ["H", 0.3333, 0.0, 0.3485], ["H", 0.1667, 0.1667, 0.3485], ["H", 0.3333, 0.5, 0.3485], ["H", 0.5, 0.8333, 0.3485], ["H", 0.5, 0.3333, 0.3485], ["H", 0.6667, 0.6667, 0.3485], ["H", 0.8333, 0.0, 0.3485], ["H", 0.6667, 0.1667, 0.3485], ["H", 0.8333, 0.5, 0.3485], ["H", 0.0, 0.8333, 0.3485], ["H", 0.0, 0.3333, 0.3485], ["Si", 0.0072, 0.502, 0.003], ["Si", 0.1677, 0.8336, 0.9997], ["Si", 0.0057, 0.0013, 0.999], ["Si", 0.1679, 0.3363, 0.9987], ["Si", 0.3475, 0.6772, 0.9988], ["Si", 0.3489, 0.185, 0.9958], ["Si", 0.5103, 0.5074, 0.0014], ["Si", 0.6784, 0.838, 0.9999], ["Si", 0.5031, 0.0021, 0.9999], ["Si", 0.6777, 0.3393, 0.9996], ["Si", 0.8407, 0.6671, 0.0018], ["Si", 0.8298, 0.1614, 0.9989], ["C", 0.177, 0.6719, 0.0143], ["C", 0.3356, 0.0069, 0.0109], ["C", 0.1753, 0.1722, 0.0113], ["C", 0.3373, 0.5039, 0.0125], ["C", 0.5099, 0.8392, 0.0142], ["C", 0.5095, 0.3394, 0.0139], ["C", 0.675, 0.671, 0.0147], ["C", 0.8412, 0.0041, 0.0143], ["C", 0.6685, 0.1683, 0.0137], ["C", 0.8398, 0.5017, 0.0158], ["C", 0.0051, 0.836, 0.0147], ["C", 0.0001, 0.3304, 0.0133], ["Si", 0.169, 0.6681, 0.0562], ["Si", 0.3333, 0.0019, 0.055], ["Si", 0.1687, 0.1677, 0.055], ["Si", 0.3335, 0.5007, 0.0556], ["Si", 0.5017, 0.8344, 0.0561], ["Si", 0.5012, 0.3336, 0.0559], ["Si", 0.6682, 0.6676, 0.0565], ["Si", 0.8346, 0.0008, 0.056], ["Si", 0.667, 0.1667, 0.0559], ["Si", 0.8338, 0.5, 0.057], ["Si", 0.0008, 0.8339, 0.0564], ["Si", 0.9996, 0.3319, 0.056], ["C", 0.1667, 0.5, 0.07], ["C", 0.3333, 0.8333, 0.07], ["C", 0.1667, 1.0, 0.07], ["C", 0.3333, 0.3333, 0.07], ["C", 0.5, 0.6667, 0.07], ["C", 0.5, 0.1667, 0.07], ["C", 0.6667, 0.5, 0.07], ["C", 0.8333, 0.8333, 0.07], ["C", 0.6667, 1.0, 0.07], ["C", 0.8333, 0.3333, 0.07], ["C", 0.0, 0.6667, 0.07], ["C", 0.0, 0.1667, 0.07], ["Si", 0.1667, 0.5, 0.1123], ["Si", 0.3333, 0.8333, 0.1123], ["Si", 0.1667, 1.0, 0.1123], ["Si", 0.3333, 0.3333, 0.1123], ["Si", 0.5, 0.6667, 0.1123], ["Si", 0.5, 0.1667, 0.1123], ["Si", 0.6667, 0.5, 0.1123], ["Si", 0.8333, 0.8333, 0.1123], ["Si", 0.6667, 1.0, 0.1123], ["Si", 0.8333, 0.3333, 0.1123], ["Si", 0.0, 0.6667, 0.1123], ["Si", 0.0, 0.1667, 0.1123], ["C", 0.1667, 0.6667, 0.1263], ["C", 0.3333, 0.0, 0.1263], ["C", 0.1667, 0.1667, 0.1263], ["C", 0.3333, 0.5, 0.1263], ["C", 0.5, 0.8333, 0.1263], ["C", 0.5, 0.3333, 0.1263], ["C", 0.6667, 0.6667, 0.1263], ["C", 0.8333, 0.0, 0.1263], ["C", 0.6667, 0.1667, 0.1263], ["C", 0.8333, 0.5, 0.1263], ["C", 0.0, 0.8333, 0.1263], ["C", 0.0, 0.3333, 0.1263], ["Si", 0.1667, 0.6667, 0.1684], ["Si", 0.3333, 0.0, 0.1684], ["Si", 0.1667, 0.1667, 0.1684], ["Si", 0.3333, 0.5, 0.1684], ["Si", 0.5, 0.8333, 0.1684], ["Si", 0.5, 0.3333, 0.1684], ["Si", 0.6667, 0.6667, 0.1684], ["Si", 0.8333, 0.0, 0.1684], ["Si", 0.6667, 0.1667, 0.1684], ["Si", 0.8333, 0.5, 0.1684], ["Si", 0.0, 0.8333, 0.1684], ["Si", 0.0, 0.3333, 0.1684], ["C", 1.0, 0.5, 0.1823], ["C", 0.1667, 0.8333, 0.1823], ["C", 0.0, 0.0, 0.1823], ["C", 0.1667, 0.3333, 0.1823], ["C", 0.3333, 0.6667, 0.1823], ["C", 0.3333, 0.1667, 0.1823], ["C", 0.5, 0.5, 0.1823], ["C", 0.6667, 0.8333, 0.1823], ["C", 0.5, 1.0, 0.1823], ["C", 0.6667, 0.3333, 0.1823], ["C", 0.8333, 0.6667, 0.1823], ["C", 0.8333, 0.1667, 0.1823], ["Si", 1.0, 0.5, 0.2245], ["Si", 0.1667, 0.8333, 0.2245], ["Si", 0.0, 0.0, 0.2245], ["Si", 0.1667, 0.3333, 0.2245], ["Si", 0.3333, 0.6667, 0.2245], ["Si", 0.3333, 0.1667, 0.2245], ["Si", 0.5, 0.5, 0.2245], ["Si", 0.6667, 0.8333, 0.2245], ["Si", 0.5, 1.0, 0.2245], ["Si", 0.6667, 0.3333, 0.2245], ["Si", 0.8333, 0.6667, 0.2245], ["Si", 0.8333, 0.1667, 0.2245], ["C", 0.1667, 0.6667, 0.2386], ["C", 0.3333, 0.0, 0.2386], ["C", 0.1667, 0.1667, 0.2386], ["C", 0.3333, 0.5, 0.2386], ["C", 0.5, 0.8333, 0.2386], ["C", 0.5, 0.3333, 0.2386], ["C", 0.6667, 0.6667, 0.2386], ["C", 0.8333, 0.0, 0.2386], ["C", 0.6667, 0.1667, 0.2386], ["C", 0.8333, 0.5, 0.2386], ["C", 0.0, 0.8333, 0.2386], ["C", 0.0, 0.3333, 0.2386], ["H", 0.1667, 0.6667, 0.2625], ["H", 0.3333, 0.0, 0.2625], ["H", 0.1667, 0.1667, 0.2625], ["H", 0.3333, 0.5, 0.2625], ["H", 0.5, 0.8333, 0.2625], ["H", 0.5, 0.3333, 0.2625], ["H", 0.6667, 0.6667, 0.2625], ["H", 0.8333, 0.0, 0.2625], ["H", 0.6667, 0.1667, 0.2625], ["H", 0.8333, 0.5, 0.2625], ["H", 0.0, 0.8333, 0.2625], ["H", 0.0, 0.3333, 0.2625], ["O", 0.8707, 0.6704, 0.7554], ["O", 0.1324, 0.8499, 0.7346], ["O", 0.418, 0.5423, 0.7568], ["Al", 0.051, 0.539, 0.8888], ["O", 0.8329, 0.2325, 0.7428], ["Si", 0.8002, 0.5127, 0.8471], ["O", 0.1535, 0.3383, 0.962], ["O", 0.686, 0.3434, 0.6465], ["O", 0.1437, 0.8428, 0.6485], ["O", 0.6317, 0.3904, 0.846], ["Al", 0.8392, 0.0187, 0.6662], ["N", 0.881, 0.58, 0.8128], ["O", 0.9993, 0.9879, 0.9631], ["O", 0.7821, 0.6476, 0.8652], ["O", 0.8338, 0.1517, 0.6454], ["Al", 0.8058, 0.6394, 0.7163], ["O", 0.8931, 0.4628, 0.867], ["O", 0.1469, 0.3618, 0.6483], ["O", 0.3783, 0.7057, 0.9625], ["O", 0.861, 0.0448, 0.9152], ["O", 0.3372, 0.6876, 0.6454], ["O", 0.3063, 0.2075, 0.7652], ["N", 0.8255, 0.6602, 0.6524], ["Al", 0.4729, 0.3069, 0.8271], ["O", 0.8027, 0.1383, 0.9628], ["O", 0.953, 0.5726, 0.9189], ["O", 0.4612, 0.9645, 0.8238], ["Si", 0.3087, 0.9054, 0.8066], ["Al", 0.8168, 0.4869, 0.6674], ["Si", 0.9666, 0.2624, 0.8207], ["Al", 0.9803, 0.0976, 0.8822], ["Si", 0.6579, 0.1305, 0.741], ["O", 0.3097, 0.1972, 0.6458], ["Si", 0.062, 0.9503, 0.7246], ["O", 0.3567, 0.411, 0.9203], ["Al", 0.7538, 0.3904, 0.9268], ["O", 0.3933, 0.4041, 0.8101], ["O", 0.7645, 0.241, 0.9135], ["Si", 0.0702, 0.4282, 0.6697], ["Si", 0.7458, 0.0942, 0.9281], ["O", 0.4478, 0.8018, 0.8665], ["O", 0.0875, 0.2271, 0.802], ["O", 0.3375, 0.9758, 0.7734], ["O", 0.0525, 0.4343, 0.8153], ["Si", 0.945, 0.2214, 0.7197], ["Si", 0.5976, 0.8343, 0.885], ["Al", 0.4841, 0.0127, 0.6841], ["Al", 0.0486, 0.5812, 0.8008], ["Al", 0.6165, 0.097, 0.806], ["O", 0.4266, 0.3601, 0.7079], ["Si", 0.0002, 0.6489, 0.9521], ["O", 0.7958, 0.1803, 0.8177], ["O", 0.974, 0.9823, 0.6477], ["O", 0.65, 0.643, 0.7086], ["Al", 0.3597, 0.5326, 0.891], ["O", 0.6239, 0.0569, 0.7087], ["O", 0.846, 0.8109, 0.8097], ["Al", 0.8543, 0.8377, 0.8484], ["O", 0.6127, 0.0351, 0.7705], ["O", 0.8887, 0.0678, 0.7025], ["O", 0.1726, 0.4777, 0.9081], ["Al", 0.4644, 0.541, 0.7207], ["O", 0.9553, 0.609, 0.7075], ["O", 0.5117, 0.0067, 0.6467], ["Al", 0.3325, 0.6696, 0.8369], ["N", 0.6261, 0.4529, 0.9152], ["O", 0.4914, 0.9902, 0.9634], ["O", 0.6965, 0.8397, 0.9642], ["Al", 0.6154, 0.6674, 0.6698], ["Al", 0.847, 0.8985, 0.9405], ["Si", 0.4768, 0.5596, 0.7906], ["O", 0.684, 0.8419, 0.6504], ["O", 0.8186, 0.7637, 0.9157], ["Si", 0.0326, 0.6788, 0.7394], ["O", 0.861, 0.657, 0.9654], ["Si", 0.3314, 0.6951, 0.6812], ["O", 0.1194, 0.2075, 0.9065], ["O", 0.18, 0.5573, 0.6909], ["O", 0.2957, 0.9921, 0.8754], ["Si", 0.6902, 0.624, 0.8996], ["O", 0.0256, 0.2386, 0.8533], ["N", 0.5582, 0.2251, 0.7434], ["O", 0.6911, 0.3477, 0.9637], ["O", 0.1645, 0.0674, 0.7005], ["O", 0.0974, 0.2791, 0.7366], ["N", 0.0263, 0.9755, 0.8631], ["Si", 0.8121, 0.6666, 0.792], ["O", 0.5151, 0.2095, 0.8009], ["Si", 0.4834, 0.3941, 0.9404], ["O", 0.0106, 0.5139, 0.9668], ["Si", 0.4189, 0.1519, 0.7691], ["O", 0.2939, 0.492, 0.8541], ["Al", 0.1304, 0.1857, 0.765], ["O", 0.7437, 0.907, 0.8642], ["O", 0.9829, 0.491, 0.6481], ["Si", 0.4408, 0.8524, 0.9408], ["O", 0.3051, 0.804, 0.9192], ["O", 0.5099, 0.5189, 0.6474], ["O", 0.3517, 0.8404, 0.6944], ["O", 0.2323, 0.7273, 0.81], ["O", 0.927, 0.8322, 0.7022], ["Al", 0.3124, 0.1993, 0.6832], ["Al", 0.312, 0.8431, 0.882], ["O", 0.1838, 0.6736, 0.8663], ["Si", 0.178, 0.3432, 0.927], ["O", 0.9488, 0.3256, 0.6924], ["Al", 0.9893, 0.8331, 0.6646], ["O", 0.4608, 0.1674, 0.6887], ["O", 0.449, 0.6482, 0.6919], ["O", 0.7048, 0.4381, 0.7014], ["O", 0.4559, 0.6722, 0.8102], ["O", 0.6376, 0.5762, 0.7869], ["O", 0.0733, 0.5948, 0.7622], ["O", 0.0193, 0.0063, 0.7534], ["N", 0.5522, 0.6593, 0.893], ["O", 0.5257, 0.5181, 0.9653], ["Al", 0.2225, 0.3217, 0.8338], ["O", 0.296, 0.2071, 0.8463], ["Si", 0.1952, 0.0232, 0.8535], ["Si", 0.5498, 0.304, 0.7117], ["O", 0.3844, 0.2372, 0.959], ["O", 0.1398, 0.8004, 0.9631], ["O", 0.1983, 0.9509, 0.8214], ["N", 0.5914, 0.9309, 0.9167]]}, "structure_after_r2scan": {"lattice_angstrom": [[9.228, 5.328, 0.0], [-9.228, 5.328, 0.0], [0.0, 0.0, 44.855]], "sites_fractional": [["Si", 0.9936, 0.4969, 0.6097], ["Si", 0.1606, 0.8336, 0.6125], ["Si", 0.9933, 0.9961, 0.6102], ["Si", 0.1595, 0.335, 0.6113], ["Si", 0.3314, 0.6675, 0.6099], ["Si", 0.3267, 0.1689, 0.6114], ["Si", 0.4963, 0.4979, 0.6114], ["Si", 0.6637, 0.8314, 0.6111], ["Si", 0.498, 0.9999, 0.6113], ["Si", 0.6637, 0.3295, 0.611], ["Si", 0.8253, 0.6606, 0.6128], ["Si", 0.827, 0.1621, 0.6099], ["C", 0.1623, 0.6662, 0.5979], ["C", 0.3289, 1.0, 0.5984], ["C", 0.1586, 0.1665, 0.5975], ["C", 0.3292, 0.4981, 0.5974], ["C", 0.4989, 0.8329, 0.597], ["C", 0.4968, 0.3318, 0.5974], ["C", 0.6634, 0.6655, 0.5975], ["C", 0.8285, 0.9961, 0.5964], ["C", 0.663, 0.1647, 0.5964], ["C", 0.8299, 0.4994, 0.597], ["C", 0.9937, 0.8298, 0.5974], ["C", 0.9942, 0.3321, 0.5966], ["Si", 0.1656, 0.6666, 0.5551], ["Si", 0.3325, 0.9999, 0.5556], ["Si", 0.1649, 0.1665, 0.555], ["Si", 0.3326, 0.499, 0.5551], ["Si", 0.5005, 0.8332, 0.5549], ["Si", 0.4994, 0.3327, 0.5552], ["Si", 0.6665, 0.6666, 0.5551], ["Si", 0.832, 0.9985, 0.5545], ["Si", 0.6658, 0.1662, 0.5548], ["Si", 0.8328, 0.5002, 0.5548], ["Si", 0.9984, 0.8321, 0.5551], ["Si", 0.9989, 0.3329, 0.5546], ["C", 0.1667, 0.5, 0.5409], ["C", 0.3333, 0.8333, 0.5409], ["C", 0.1667, 1.0, 0.5409], ["C", 0.3333, 0.3333, 0.5409], ["C", 0.5, 0.6667, 0.5409], ["C", 0.5, 0.1667, 0.5409], ["C", 0.6667, 0.5, 0.5409], ["C", 0.8333, 0.8333, 0.5409], ["C", 0.6667, 1.0, 0.5409], ["C", 0.8333, 0.3333, 0.5409], ["C", 0.0, 0.6667, 0.5409], ["C", 0.0, 0.1667, 0.5409], ["Si", 0.1667, 0.5, 0.4987], ["Si", 0.3333, 0.8333, 0.4987], ["Si", 0.1667, 1.0, 0.4987], ["Si", 0.3333, 0.3333, 0.4987], ["Si", 0.5, 0.6667, 0.4987], ["Si", 0.5, 0.1667, 0.4987], ["Si", 0.6667, 0.5, 0.4987], ["Si", 0.8333, 0.8333, 0.4987], ["Si", 0.6667, 1.0, 0.4987], ["Si", 0.8333, 0.3333, 0.4987], ["Si", 0.0, 0.6667, 0.4987], ["Si", 0.0, 0.1667, 0.4987], ["C", 0.1667, 0.6667, 0.4846], ["C", 0.3333, 0.0, 0.4846], ["C", 0.1667, 0.1667, 0.4846], ["C", 0.3333, 0.5, 0.4846], ["C", 0.5, 0.8333, 0.4846], ["C", 0.5, 0.3333, 0.4846], ["C", 0.6667, 0.6667, 0.4846], ["C", 0.8333, 0.0, 0.4846], ["C", 0.6667, 0.1667, 0.4846], ["C", 0.8333, 0.5, 0.4846], ["C", 0.0, 0.8333, 0.4846], ["C", 0.0, 0.3333, 0.4846], ["Si", 0.1667, 0.6667, 0.4425], ["Si", 0.3333, 0.0, 0.4425], ["Si", 0.1667, 0.1667, 0.4425], ["Si", 0.3333, 0.5, 0.4425], ["Si", 0.5, 0.8333, 0.4425], ["Si", 0.5, 0.3333, 0.4425], ["Si", 0.6667, 0.6667, 0.4425], ["Si", 0.8333, 0.0, 0.4425], ["Si", 0.6667, 0.1667, 0.4425], ["Si", 0.8333, 0.5, 0.4425], ["Si", 0.0, 0.8333, 0.4425], ["Si", 0.0, 0.3333, 0.4425], ["C", 1.0, 0.5, 0.4286], ["C", 0.1667, 0.8333, 0.4286], ["C", 0.0, 0.0, 0.4286], ["C", 0.1667, 0.3333, 0.4286], ["C", 0.3333, 0.6667, 0.4286], ["C", 0.3333, 0.1667, 0.4286], ["C", 0.5, 0.5, 0.4286], ["C", 0.6667, 0.8333, 0.4286], ["C", 0.5, 1.0, 0.4286], ["C", 0.6667, 0.3333, 0.4286], ["C", 0.8333, 0.6667, 0.4286], ["C", 0.8333, 0.1667, 0.4286], ["Si", 1.0, 0.5, 0.3864], ["Si", 0.1667, 0.8333, 0.3864], ["Si", 0.0, 0.0, 0.3864], ["Si", 0.1667, 0.3333, 0.3864], ["Si", 0.3333, 0.6667, 0.3864], ["Si", 0.3333, 0.1667, 0.3864], ["Si", 0.5, 0.5, 0.3864], ["Si", 0.6667, 0.8333, 0.3864], ["Si", 0.5, 1.0, 0.3864], ["Si", 0.6667, 0.3333, 0.3864], ["Si", 0.8333, 0.6667, 0.3864], ["Si", 0.8333, 0.1667, 0.3864], ["C", 0.1667, 0.6667, 0.3724], ["C", 0.3333, 0.0, 0.3724], ["C", 0.1667, 0.1667, 0.3724], ["C", 0.3333, 0.5, 0.3724], ["C", 0.5, 0.8333, 0.3724], ["C", 0.5, 0.3333, 0.3724], ["C", 0.6667, 0.6667, 0.3724], ["C", 0.8333, 0.0, 0.3724], ["C", 0.6667, 0.1667, 0.3724], ["C", 0.8333, 0.5, 0.3724], ["C", 0.0, 0.8333, 0.3724], ["C", 0.0, 0.3333, 0.3724], ["H", 0.1667, 0.6667, 0.3485], ["H", 0.3333, 0.0, 0.3485], ["H", 0.1667, 0.1667, 0.3485], ["H", 0.3333, 0.5, 0.3485], ["H", 0.5, 0.8333, 0.3485], ["H", 0.5, 0.3333, 0.3485], ["H", 0.6667, 0.6667, 0.3485], ["H", 0.8333, 0.0, 0.3485], ["H", 0.6667, 0.1667, 0.3485], ["H", 0.8333, 0.5, 0.3485], ["H", 0.0, 0.8333, 0.3485], ["H", 0.0, 0.3333, 0.3485], ["Si", 0.0047, 0.4979, 0.0032], ["Si", 0.1643, 0.8287, 0.9996], ["Si", 0.0024, 0.9967, 0.9991], ["Si", 0.1654, 0.3313, 0.999], ["Si", 0.3441, 0.6719, 0.9994], ["Si", 0.3455, 0.1789, 0.9965], ["Si", 0.5068, 0.5024, 0.0012], ["Si", 0.6751, 0.8333, 0.0001], ["Si", 0.4997, 0.9968, 0.9997], ["Si", 0.6747, 0.3345, 1.0], ["Si", 0.8381, 0.6628, 0.002], ["Si", 0.827, 0.1568, 0.9988], ["C", 0.1746, 0.6681, 0.0144], ["C", 0.3331, 0.0025, 0.0109], ["C", 0.1724, 0.1677, 0.0115], ["C", 0.3348, 0.4995, 0.0126], ["C", 0.5073, 0.8354, 0.0143], ["C", 0.5071, 0.3354, 0.0141], ["C", 0.6719, 0.6665, 0.0146], ["C", 0.8385, 0.0003, 0.0144], ["C", 0.6658, 0.1638, 0.0135], ["C", 0.8375, 0.4979, 0.0159], ["C", 0.0027, 0.8324, 0.0148], ["C", 0.9979, 0.3266, 0.0132], ["Si", 0.1686, 0.6674, 0.0562], ["Si", 0.3326, 0.0007, 0.055], ["Si", 0.168, 0.1665, 0.055], ["Si", 0.3329, 0.4997, 0.0556], ["Si", 0.5015, 0.8338, 0.0561], ["Si", 0.5008, 0.333, 0.0559], ["Si", 0.6677, 0.6666, 0.0564], ["Si", 0.834, 0.0, 0.056], ["Si", 0.6662, 0.1656, 0.0558], ["Si", 0.8332, 0.4992, 0.057], ["Si", 0.0003, 0.8332, 0.0563], ["Si", 0.9988, 0.3309, 0.0559], ["C", 0.1667, 0.5, 0.07], ["C", 0.3333, 0.8333, 0.07], ["C", 0.1667, 1.0, 0.07], ["C", 0.3333, 0.3333, 0.07], ["C", 0.5, 0.6667, 0.07], ["C", 0.5, 0.1667, 0.07], ["C", 0.6667, 0.5, 0.07], ["C", 0.8333, 0.8333, 0.07], ["C", 0.6667, 1.0, 0.07], ["C", 0.8333, 0.3333, 0.07], ["C", 0.0, 0.6667, 0.07], ["C", 0.0, 0.1667, 0.07], ["Si", 0.1667, 0.5, 0.1123], ["Si", 0.3333, 0.8333, 0.1123], ["Si", 0.1667, 1.0, 0.1123], ["Si", 0.3333, 0.3333, 0.1123], ["Si", 0.5, 0.6667, 0.1123], ["Si", 0.5, 0.1667, 0.1123], ["Si", 0.6667, 0.5, 0.1123], ["Si", 0.8333, 0.8333, 0.1123], ["Si", 0.6667, 1.0, 0.1123], ["Si", 0.8333, 0.3333, 0.1123], ["Si", 0.0, 0.6667, 0.1123], ["Si", 0.0, 0.1667, 0.1123], ["C", 0.1667, 0.6667, 0.1263], ["C", 0.3333, 0.0, 0.1263], ["C", 0.1667, 0.1667, 0.1263], ["C", 0.3333, 0.5, 0.1263], ["C", 0.5, 0.8333, 0.1263], ["C", 0.5, 0.3333, 0.1263], ["C", 0.6667, 0.6667, 0.1263], ["C", 0.8333, 0.0, 0.1263], ["C", 0.6667, 0.1667, 0.1263], ["C", 0.8333, 0.5, 0.1263], ["C", 0.0, 0.8333, 0.1263], ["C", 0.0, 0.3333, 0.1263], ["Si", 0.1667, 0.6667, 0.1684], ["Si", 0.3333, 0.0, 0.1684], ["Si", 0.1667, 0.1667, 0.1684], ["Si", 0.3333, 0.5, 0.1684], ["Si", 0.5, 0.8333, 0.1684], ["Si", 0.5, 0.3333, 0.1684], ["Si", 0.6667, 0.6667, 0.1684], ["Si", 0.8333, 0.0, 0.1684], ["Si", 0.6667, 0.1667, 0.1684], ["Si", 0.8333, 0.5, 0.1684], ["Si", 0.0, 0.8333, 0.1684], ["Si", 0.0, 0.3333, 0.1684], ["C", 1.0, 0.5, 0.1823], ["C", 0.1667, 0.8333, 0.1823], ["C", 0.0, 0.0, 0.1823], ["C", 0.1667, 0.3333, 0.1823], ["C", 0.3333, 0.6667, 0.1823], ["C", 0.3333, 0.1667, 0.1823], ["C", 0.5, 0.5, 0.1823], ["C", 0.6667, 0.8333, 0.1823], ["C", 0.5, 1.0, 0.1823], ["C", 0.6667, 0.3333, 0.1823], ["C", 0.8333, 0.6667, 0.1823], ["C", 0.8333, 0.1667, 0.1823], ["Si", 1.0, 0.5, 0.2245], ["Si", 0.1667, 0.8333, 0.2245], ["Si", 0.0, 0.0, 0.2245], ["Si", 0.1667, 0.3333, 0.2245], ["Si", 0.3333, 0.6667, 0.2245], ["Si", 0.3333, 0.1667, 0.2245], ["Si", 0.5, 0.5, 0.2245], ["Si", 0.6667, 0.8333, 0.2245], ["Si", 0.5, 1.0, 0.2245], ["Si", 0.6667, 0.3333, 0.2245], ["Si", 0.8333, 0.6667, 0.2245], ["Si", 0.8333, 0.1667, 0.2245], ["C", 0.1667, 0.6667, 0.2386], ["C", 0.3333, 0.0, 0.2386], ["C", 0.1667, 0.1667, 0.2386], ["C", 0.3333, 0.5, 0.2386], ["C", 0.5, 0.8333, 0.2386], ["C", 0.5, 0.3333, 0.2386], ["C", 0.6667, 0.6667, 0.2386], ["C", 0.8333, 0.0, 0.2386], ["C", 0.6667, 0.1667, 0.2386], ["C", 0.8333, 0.5, 0.2386], ["C", 0.0, 0.8333, 0.2386], ["C", 0.0, 0.3333, 0.2386], ["H", 0.1667, 0.6667, 0.2625], ["H", 0.3333, 0.0, 0.2625], ["H", 0.1667, 0.1667, 0.2625], ["H", 0.3333, 0.5, 0.2625], ["H", 0.5, 0.8333, 0.2625], ["H", 0.5, 0.3333, 0.2625], ["H", 0.6667, 0.6667, 0.2625], ["H", 0.8333, 0.0, 0.2625], ["H", 0.6667, 0.1667, 0.2625], ["H", 0.8333, 0.5, 0.2625], ["H", 0.0, 0.8333, 0.2625], ["H", 0.0, 0.3333, 0.2625], ["O", 0.8584, 0.6432, 0.7561], ["O", 0.1216, 0.8188, 0.7369], ["O", 0.4134, 0.517, 0.7564], ["Al", 0.0386, 0.5163, 0.8895], ["O", 0.8294, 0.212, 0.7431], ["Si", 0.7874, 0.4909, 0.848], ["O", 0.1498, 0.3281, 0.9623], ["O", 0.6833, 0.3381, 0.6466], ["O", 0.1383, 0.8339, 0.6486], ["O", 0.6181, 0.371, 0.8468], ["Al", 0.8337, 0.0105, 0.6657], ["N", 0.869, 0.5548, 0.8136], ["O", 0.9928, 0.9799, 0.9634], ["O", 0.7725, 0.6281, 0.8657], ["O", 0.8314, 0.146, 0.6455], ["Al", 0.7997, 0.6227, 0.7168], ["O", 0.8786, 0.4407, 0.8683], ["O", 0.1436, 0.3525, 0.6481], ["O", 0.3748, 0.697, 0.9631], ["O", 0.8519, 0.0282, 0.9148], ["O", 0.3345, 0.6758, 0.6457], ["O", 0.2993, 0.1823, 0.7664], ["N", 0.8193, 0.653, 0.653], ["Al", 0.4622, 0.2818, 0.8272], ["O", 0.7982, 0.1285, 0.9626], ["O", 0.9456, 0.5598, 0.9191], ["O", 0.4508, 0.9354, 0.8239], ["Si", 0.2989, 0.8796, 0.8066], ["Al", 0.8136, 0.4778, 0.6679], ["Si", 0.9574, 0.2373, 0.8217], ["Al", 0.978, 0.0782, 0.8833], ["Si", 0.6541, 0.1116, 0.7414], ["O", 0.3061, 0.1859, 0.6463], ["Si", 0.0605, 0.9252, 0.7259], ["O", 0.3495, 0.3956, 0.9204], ["Al", 0.7476, 0.3772, 0.9271], ["O", 0.3808, 0.3781, 0.8104], ["O", 0.7583, 0.228, 0.914], ["Si", 0.0657, 0.4155, 0.6699], ["Si", 0.7391, 0.08, 0.9281], ["O", 0.4331, 0.7716, 0.8673], ["O", 0.078, 0.2055, 0.8022], ["O", 0.3326, 0.9526, 0.7736], ["O", 0.0407, 0.4105, 0.8178], ["Si", 0.9415, 0.2015, 0.7199], ["Si", 0.5882, 0.8152, 0.8854], ["Al", 0.482, 0.9968, 0.684], ["Al", 0.0352, 0.5539, 0.8017], ["Al", 0.6072, 0.0705, 0.8067], ["O", 0.4196, 0.3401, 0.7083], ["Si", 0.9958, 0.6414, 0.9519], ["O", 0.7861, 0.1538, 0.8191], ["O", 0.9709, 0.9754, 0.6481], ["O", 0.6455, 0.6261, 0.7083], ["Al", 0.3521, 0.5187, 0.8913], ["O", 0.6198, 0.0395, 0.7089], ["O", 0.8342, 0.7865, 0.8099], ["Al", 0.8423, 0.8169, 0.8484], ["O", 0.609, 0.016, 0.7708], ["O", 0.8836, 0.0489, 0.7023], ["O", 0.1596, 0.4541, 0.908], ["Al", 0.4596, 0.5242, 0.72], ["O", 0.9452, 0.5854, 0.7078], ["O", 0.5088, 0.9981, 0.6466], ["Al", 0.3185, 0.6424, 0.8369], ["N", 0.6193, 0.4381, 0.9156], ["O", 0.4844, 0.9797, 0.9631], ["O", 0.6914, 0.8318, 0.9643], ["Al", 0.6223, 0.6575, 0.6692], ["Al", 0.8412, 0.8841, 0.9411], ["Si", 0.4652, 0.5326, 0.7907], ["O", 0.6809, 0.8345, 0.6505], ["O", 0.8125, 0.7508, 0.9156], ["Si", 0.0184, 0.6473, 0.7404], ["O", 0.8582, 0.6517, 0.9655], ["Si", 0.3288, 0.6807, 0.6813], ["O", 0.1142, 0.1839, 0.9082], ["O", 0.177, 0.5435, 0.6912], ["O", 0.2826, 0.9651, 0.8753], ["Si", 0.6832, 0.6084, 0.9002], ["O", 0.0203, 0.2154, 0.8541], ["N", 0.5532, 0.2055, 0.744], ["O", 0.6871, 0.3406, 0.964], ["O", 0.167, 0.0395, 0.7016], ["O", 0.0928, 0.255, 0.7369], ["N", 0.016, 0.9528, 0.8632], ["Si", 0.8005, 0.641, 0.7927], ["O", 0.5082, 0.1841, 0.8018], ["Si", 0.4779, 0.3818, 0.9408], ["O", 0.0072, 0.5084, 0.967], ["Si", 0.4137, 0.1287, 0.7696], ["O", 0.2869, 0.4689, 0.8548], ["Al", 0.1243, 0.1624, 0.7656], ["O", 0.7297, 0.8835, 0.8637], ["O", 0.9788, 0.4808, 0.6489], ["Si", 0.4338, 0.8403, 0.9409], ["O", 0.2961, 0.7848, 0.9194], ["O", 0.5064, 0.5123, 0.6472], ["O", 0.3478, 0.8263, 0.6943], ["O", 0.219, 0.7013, 0.8102], ["O", 0.925, 0.8132, 0.7033], ["Al", 0.3079, 0.1784, 0.6835], ["Al", 0.2996, 0.8171, 0.8821], ["O", 0.1713, 0.6478, 0.8665], ["Si", 0.1719, 0.3241, 0.9274], ["O", 0.95, 0.3095, 0.6931], ["Al", 0.9873, 0.8274, 0.6652], ["O", 0.4579, 0.1503, 0.689], ["O", 0.4471, 0.637, 0.6924], ["O", 0.6976, 0.42, 0.702], ["O", 0.4387, 0.6436, 0.8095], ["O", 0.6258, 0.5481, 0.7885], ["O", 0.0555, 0.5599, 0.763], ["O", 0.0153, 0.9829, 0.754], ["N", 0.5447, 0.6423, 0.8944], ["O", 0.5187, 0.508, 0.9651], ["Al", 0.2142, 0.2984, 0.8346], ["O", 0.2854, 0.181, 0.8463], ["Si", 0.1838, 0.9977, 0.8533], ["Si", 0.5439, 0.2853, 0.7123], ["O", 0.3801, 0.2268, 0.9595], ["O", 0.1348, 0.7932, 0.963], ["O", 0.188, 0.9251, 0.8212], ["N", 0.5828, 0.9174, 0.9163]]}, "definitions": "The barrier for holes is the channel's valence edge less the insulator's, and that for electrons is the insulator's conduction edge less the channel's. By our own rule, the glass's valence edge passes over one filled level for every 20 anions, which in oxides usually puts it 0.2 to 0.7 eV under the highest, and with nitrogen can put it further. Its conduction edge passes over up to as many empty levels that are spread over fewer than ten atoms.", "run_times": ["r²SCAN and HSE06 on the channel's crystal (8 atoms): 8 s on 16 vCPUs (Intel Xeon).", "melt, quench and vibrations of the glass with PET-MAD, 6 runs (123 atoms): 2,632 to 2,763 s each on 4 vCPUs (AMD EPYC).", "r²SCAN relaxation of the glass in the DFT code, 6 runs (123 atoms): 181 to 323 s each on 16 vCPUs (AMD EPYC, Intel Xeon).", "levels of the glass in the DFT code, once with HSE06 and twice with dielectric-dependent PBE0, 6 runs (123 atoms): 155 to 327 s each on 16 vCPUs (AMD EPYC).", "melt and quench of the insulator on the channel with PET-MAD, 10 runs (292 atoms): 1,118 to 3,068 s each on 16 vCPUs (AMD EPYC).", "r²SCAN relaxation of the stack in the DFT code, 10 runs (388 atoms): 164 to 486 s each on 16 vCPUs (AMD EPYC, Intel Xeon)."]}